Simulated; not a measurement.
{"formula": "Zn3BeSe4", "space_group": "P-43m", "property": "point defect", "of": {"defect": "Zn on Se's site"}, "method": {"name": "r²SCAN supercell at one k-point, searched from several starting structures in PBEsol, corrected for its size, and set against HSE06's band edges", "program": "VASP 6.6.1, with our DFT code for the band edges and the permittivity, and pydefect 0.10.1 for the correction"}, "notes": ["The remaining notes are on the crystal's structure and ground state.", "The gap in r²SCAN is typically 20 to 30% too narrow, by our tests."], "caution": "Some of these results are doubtful; see the notes after them.", "values": {"host_band_gap_eV": 2.99, "stable_charges": [2, 1, 0, -1, -2], "transition_levels": [{"charges": "+2/+1", "above_valence_band_eV": 1.27, "below_conduction_band_eV": 1.71}, {"charges": "+1/0", "above_valence_band_eV": 1.49, "below_conduction_band_eV": 1.5}, {"charges": "0/-1", "above_valence_band_eV": 2.22, "below_conduction_band_eV": 0.77}, {"charges": "-1/-2", "above_valence_band_eV": 2.8, "below_conduction_band_eV": 0.19}], "formation_energy_with_fermi_level_at_valence_band_top_eV": {"+2": 0.18, "+1": 1.46, "0": 2.94, "-1": 5.16, "-2": 7.96, "-3": 11.93}, "formation_energy_with_fermi_level_in_mid_gap_eV": 2.94, "growth_for_these_energies": {"favours_the_defect": "most", "chemical_potentials_from_elements_at_0_K_eV": {"Zn": 0.0, "Se": -1.7}, "in_equilibrium_with": ["the phases into which the crystal would decompose, in its place", "elemental Zn", "solid ZnSe from the Materials Project"]}, "opposite_growth": {"chemical_potentials_from_elements_at_0_K_eV": {"Zn": -1.7, "Se": 0.0}, "in_equilibrium_with": ["the phases into which the crystal would decompose, in its place", "elemental Se", "solid ZnSe from the Materials Project"], "adds_to_formation_energy_eV": 3.4}, "unpaired_electrons": {"+2": 0, "+1": 1, "0": 0, "-1": 1, "-2": 0}, "capture_of_a_carrier": {"charge_before": 1, "captures": "electron", "zero_phonon_line_eV": 1.5, "relaxation_energy_eV": 0.76, "mean_phonon_energy_meV": 24, "huang_rhys_factor": 32.2, "classical_barrier_to_nonradiative_capture_eV": 0.18, "emission_peak_if_radiative_eV": 0.74, "emission_width_at_300_K_eV": 0.48}}, "structure": {"cell": {"a": 5.54}, "sites": [["Zn", "3c", 0, 0.5, 0.5], ["Be", "1a", 0, 0, 0], ["Se", "4e", 0.2367, 0.2367, 0.2367]], "relaxed_in": "r²SCAN", "starting_structure": "a calculated one, made by putting other elements into a structure from the Materials Project or the Crystallography Open Database and relaxing it with the learned potential PET-OMat"}, "ground_state": {"method": "r²SCAN", "program": "our DFT code", "energy_above_hull_meV_per_atom": 17, "magnetic_order": "none"}, "notes_on_the_results": {"notes": ["Charges from +2 to −4 were calculated, in a supercell of 48 atoms whose images lie 9.6 Å apart. There, at one mean-value k-point, away from Γ, VASP relaxed 21 defect structures with PBEsol, and then, with r²SCAN, the best at each charge that the defect held. A relaxation stops, often at its first step in the second functional, once it is predicted to gain under 4 meV more in the first or 8 meV in the second, and that gain is counted. One that runs out of steps may have up to 50 meV left. The size correction (after Kumagai and Oba) uses a static permittivity of 9.0.", "Aligned by the mean electrostatic potential, HSE06's valence-band top lies 0.33 eV below r²SCAN's, and its conduction-band bottom 0.18 eV above r²SCAN's, whose gap is 2.48 eV with the supercell's settings. Unless it is said below, a deep level stays put while those edges move, so its depth changes by that edge's shift.", "At a charge of −2, it has 1 Be at 2.14 Å and 3 Zn at 2.37 to 2.41 Å, where Se had 1 Be at 2.27 Å and 3 Zn at 2.44 Å, and lies 0.6 Å off the site, and one Zn atom has moved 1.1 Å off its site. At a charge of −1, with one unpaired electron and 66% of the atoms' spin on two Zn and one Be, it has 1 Be at 2.20 Å and 3 Zn at 2.39 to 2.49 Å, where Se had 1 Be at 2.27 Å and 3 Zn at 2.44 Å, and lies 0.4 Å off the site, and 2 Zn atoms have moved 0.7 Å off their sites. At a charge of 0, it has 1 Be at 2.28 Å and 3 Zn at 2.48 to 2.59 Å, where Se had 1 Be at 2.27 Å and 3 Zn at 2.44 Å, and lies 0.3 Å off the site, and 2 Zn atoms have moved 0.7 to 0.8 Å off their sites. At a charge of +1, with one unpaired electron and 52% of the atoms' spin on one Zn and one Be, it has 1 Be at 2.32 Å and 3 Zn at 2.60 to 2.97 Å, where Se had 1 Be at 2.27 Å and 3 Zn at 2.44 Å, and lies 0.3 Å off the site. At a charge of +2, it has 1 Be at 2.64 Å and 3 Zn at 2.86 to 2.90 Å, where Se had 1 Be at 2.27 Å and 3 Zn at 2.44 Å.", "These energies put the crystal 17 meV per atom above its competing phases of other formulas, which is within the functional's error, so it is taken as level with them, which narrows the chemical potentials' range or fixes them.", "At a charge of +1 the defect can capture an electron from the conduction-band bottom, which frees 1.50 eV. The atoms then move, by 9.2 amu^½ Å in mass-weighted distance, and give 0.76 eV to phonons, so the emission peaks at 0.74 eV. Of that relaxation, 0.09 eV is the correction for the cell's size, mostly for the ions' polarisation beyond it. The motion and its forces are only those within the cell. By the forces that set off that motion, the phonons' mean energy is 24 meV, and so the Huang–Rhys factor is 32. That makes the band 0.31 eV wide at half its height in the cold, and 0.48 eV at 300 K. The two states' parabolas cross 0.18 eV up, which is the classical barrier to capture without light. Any error in HSE06's gap passes into these energies. Stiff modes rule the phonons' mean energy, so the Huang–Rhys factor is a lower bound. In our tests in GaN, this method's emission peaks were 0.15 to 0.9 eV too low.", "That near the conduction-band bottom, and at so high a charge, (−1/−2) may not lie in the gap at all, given the error of the correction for the cell's size.", "These further numbers aren't settled. At a charge of −1 the search for a trapped hole found one that is bound by 2.77 eV, but only 23% of it lies on its leading atom.", "With the Fermi level at the valence-band top, the formation energy is 16.31 eV at a charge of −4. By these runs that charge is never stable, and in a larger cell the defect may not keep it.", "The size correction reaches 2.0 eV, so the energy at a charge of −3 is less sure. The charge +1 is stable by only 0.11 eV, which is within this method's error, so it may not be stable at all. Only the nearest neighbours are listed, so longer bonds may be left out. HSE06 often makes so wide a gap too narrow, by a few tenths of an eV or, in the widest, by over 2 eV, so levels may lie further from one edge or both than is given, and one just inside the true gap may be missed. The edges' error also passes into the formation energies of charged states, and of those with a shallow or localised carrier."], "on_the_method": {"known_error": "This sort of defect wasn't checked systematically, but donors' levels deeper than 0.1 eV were 0.4 eV from measured ones on average, and anion vacancies' 0.6 eV; formation energies were 0.5 eV off for Schottky and Frenkel pairs, nearly all in halides, and a like calculation of neutral oxygen vacancies was 0.8 eV off."}}, "run_times": {"this_property": ["Our DFT code, r²SCAN single point (8 atoms, 54 k-points): 6 s on 4 vCPUs (AMD EPYC).", "Our DFT code, HSE06 single point (8 atoms, 54 k-points): 13 s on 16 vCPUs (AMD EPYC).", "Our DFT code, r²SCAN single point with band energies (8 atoms, 108 k-points, bands at 4 k-points): 8 s on 4 vCPUs (AMD EPYC).", "Our DFT code, r²SCAN DFPT Γ-point phonons, permittivity and Born charges with their ground state (8 atoms, 5×5×5 k-mesh, further k-points of its own for the field's response): 22 s on 16 vCPUs (AMD EPYC).", "pydefect, finite-size charge corrections, 31 runs: 2 to 5 s each on 4 vCPUs (AMD EPYC), summing to 1.9 min.", "Its runs, timed or not, include those on the perfect crystal, and any on an element, but not those behind its hull of competing phases."]}}